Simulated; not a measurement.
{"series": "Ru through openings in monolayer 1H-MoS₂", "what_changes": "the opening", "about": "These values are gathered from the members' own records, and the series may have further members that aren't given here. A pair of members is compared in the methods that have both. The methods disagree on it if two put it in opposite orders, each by more than any stated margin, and it's otherwise too close to tell if one is within that margin. Signs are counted likewise. A percentage is null where the mean size is within the margin. Agreement between methods doesn't show that they're right.", "quantities": [{"quantity": "the barrier for one neutral atom to pass through, from where it lands on the upper face (0 where it falls into the opening; a low one can hide a deep trap, as it leaves out the energy to get away), in eV", "methods_and_checks": ["Plane-wave PAW DFT in our DFT code, on a neutral, free-standing sheet. r²SCAN+rVV10 (in TaS₂ and NbS₂, rev-vdW-DF2) relaxed the minima and paths, which the learned potential PET-MAD-S 1.6 proposed, and the other functionals are single points at its structures. The barriers are unchecked, as we found no measured one for a metal's passage through a known opening. Against related measurements, mostly on supported sheets or bulk crystals, r²SCAN+rVV10 missed two of our marks. Taking a top under the free atom's energy plus 0.3 eV as passable, it gave 4 of 5 reported outcomes (3 of them inferred with DFT's help), but not the only one that was blocked, Au at bilayer silica. For K on graphene it gave a binding 46% (0.46 eV) stronger, and a height just over 7% lower, than those on graphite, against marks of 25% and 7%. It met our marks on 6 bond lengths in graphene's holes (1.2% off on average; 4 are EXAFS fits of N-doped carbon powders) and on adatoms' sites and magnetism (5 of 6 right, but not Co's site). The search can miss a lower path or minimum. A second one, with other random starts and twice the effort, moved 5 of 58 random cases' barriers by over 0.1 eV: one down by 0.4 eV (53%), and four up by 8 to 14%. Another learned potential led DFT to a barrier over 0.1 eV lower in 2 of 27 (by 4 to 5%), and to such a deeper minimum in 1 of 28 (by 7% of its binding). Cells about twice as large moved 10 barriers by 0.05 eV on average (1.5% of their mean, but 45% of the smallest), and their binding energies by up to 7%, though the cases that depend most on the k-mesh weren't among them. In 4 cases VASP, on the same structures, differed by up to 0.02 eV in the barrier (at most 8%) and up to 0.13 eV in the binding energy (29% of that one)."], "members": [{"member": "Nb in place of one Mo", "note": "In r²SCAN+rVV10 the cell's moment is 3 μB at the upper landing and 1 at the top, so the barrier assumes that the spin changes freely on the way.", "r²SCAN+rVV10": 3.36, "HSE06+rVV10": 3.3, "rev-vdW-DF2": 2.99, "RPBE": 3.49}, {"member": "O in place of both S atoms of one column", "note": "In r²SCAN+rVV10 the cell's moment is 2 μB at the upper landing and 0 at the top, so the barrier assumes that the spin changes freely on the way.", "r²SCAN+rVV10": 2.67, "HSE06+rVV10": 2.4, "rev-vdW-DF2": 2.4, "RPBE": 2.79}, {"member": "O in place of one S of the upper face", "note": "In r²SCAN+rVV10 the cell's moment is 2 μB at the upper landing and 0 at the top, so the barrier assumes that the spin changes freely on the way.", "r²SCAN+rVV10": 2.82, "HSE06+rVV10": 2.53, "rev-vdW-DF2": 2.56, "RPBE": 3.0}, {"member": "Re in place of one Mo", "r²SCAN+rVV10": 3.08, "HSE06+rVV10": 2.69, "rev-vdW-DF2": 3.02, "RPBE": 3.42}, {"member": "a 21.8° tilt boundary of pentagons and heptagons, with Mo–Mo bonds", "note": "In r²SCAN+rVV10 the cell's moment is 0 μB at the upper landing and 2 at the top, so the barrier assumes that the spin changes freely on the way. In r²SCAN+rVV10 the opening holds the atom 2.9 eV more tightly than the perfect sheet does, so getting away costs more than passing.", "r²SCAN+rVV10": 1.18, "HSE06+rVV10": 1.17, "rev-vdW-DF2": 1.1, "RPBE": 1.17}, {"member": "a 21.8° tilt boundary of pentagons and heptagons, with S–S bonds", "note": "A trap lies on the path, out of which the atom has to climb about 1.5 eV in r²SCAN+rVV10, more than the barrier from above. In r²SCAN+rVV10 the cell's moment is 2 μB at the upper landing and 4 at the top, so the barrier assumes that the spin changes freely on the way. In r²SCAN+rVV10 the opening holds the atom 4.0 eV more tightly than the perfect sheet does, so getting away costs more than passing.", "r²SCAN+rVV10": 0.3, "HSE06+rVV10": 0.24, "rev-vdW-DF2": 0.3, "RPBE": 0.33}, {"member": "no defect", "note": "In r²SCAN+rVV10 the cell's moment is 2 μB at the upper landing and 0 at the top, so the barrier assumes that the spin changes freely on the way.", "r²SCAN+rVV10": 3.33, "HSE06+rVV10": 2.98, "rev-vdW-DF2": 3.08, "RPBE": 3.54}, {"member": "one Mo vacancy", "note": "A trap lies on the path, out of which the atom has to climb about 5.2 eV in r²SCAN+rVV10, more than the barrier from above. In r²SCAN+rVV10 the opening holds the atom 8.3 eV more tightly than the perfect sheet does, so getting away costs more than passing.", "r²SCAN+rVV10": 0.19, "HSE06+rVV10": 0.26, "rev-vdW-DF2": 0.18, "RPBE": 0.22}, {"member": "one S vacancy in the upper face", "note": "In r²SCAN+rVV10 the cell's moment is 2 μB at the upper landing and 0 at the top, so the barrier assumes that the spin changes freely on the way.", "r²SCAN+rVV10": 4.2, "HSE06+rVV10": 4.29, "rev-vdW-DF2": 3.8, "RPBE": 4.04}, {"member": "two S vacancies, one in each face and as close as they can be", "r²SCAN+rVV10": 2.73, "HSE06+rVV10": 2.71, "rev-vdW-DF2": 2.44, "RPBE": 2.87}, {"member": "two neighbouring S vacancies in the upper face", "note": "On the way from below the atom meets a trap, out of which it has to climb about 1.3 eV in r²SCAN+rVV10, more than the barrier from that side.", "r²SCAN+rVV10": 3.05, "HSE06+rVV10": 3.26, "rev-vdW-DF2": 2.79, "RPBE": 2.85}, {"member": "a vacancy of one Mo and three of its S neighbours (cut from the upper face)", "note": "A negative barrier means that those single points put the top's structure under the landing's, so that they show no barrier at that structure. In r²SCAN+rVV10 the cell's moment is 2 μB at the upper landing and 0 at the top, so the barrier assumes that the spin changes freely on the way. In r²SCAN+rVV10 the opening holds the atom 4.5 eV more tightly than the perfect sheet does, so getting away costs more than passing.", "r²SCAN+rVV10": 0.86, "HSE06+rVV10": 0.76, "rev-vdW-DF2": 0.83, "RPBE": 0.94}, {"member": "two neighbouring empty S columns", "note": "In r²SCAN+rVV10 the cell's moment is 2 μB at the upper landing and 0 at the top, so the barrier assumes that the spin changes freely on the way. In r²SCAN+rVV10 the opening holds the atom 2.2 eV more tightly than the perfect sheet does, so getting away costs more than passing.", "r²SCAN+rVV10": 1.39, "HSE06+rVV10": 1.35, "rev-vdW-DF2": 1.23, "RPBE": 1.58}, {"member": "three empty S columns about one ring", "note": "In r²SCAN+rVV10 the cell's moment is 2 μB at the upper landing and 0 at the top, so the barrier assumes that the spin changes freely on the way. In r²SCAN+rVV10 the opening holds the atom 3.2 eV more tightly than the perfect sheet does, so getting away costs more than passing.", "r²SCAN+rVV10": 1.14, "HSE06+rVV10": 1.15, "rev-vdW-DF2": 0.93, "RPBE": 1.27}]}, {"quantity": "the atom's binding energy in the deepest minimum that was found at the opening with the sheet's atoms in their places, from the free atom (positive where it binds), in eV", "methods_and_checks": ["Plane-wave PAW DFT in our DFT code, on a neutral, free-standing sheet. r²SCAN+rVV10 (in TaS₂ and NbS₂, rev-vdW-DF2) relaxed the minima and paths, which the learned potential PET-MAD-S 1.6 proposed, and the other functionals are single points at its structures. The barriers are unchecked, as we found no measured one for a metal's passage through a known opening. Against related measurements, mostly on supported sheets or bulk crystals, r²SCAN+rVV10 missed two of our marks. Taking a top under the free atom's energy plus 0.3 eV as passable, it gave 4 of 5 reported outcomes (3 of them inferred with DFT's help), but not the only one that was blocked, Au at bilayer silica. For K on graphene it gave a binding 46% (0.46 eV) stronger, and a height just over 7% lower, than those on graphite, against marks of 25% and 7%. It met our marks on 6 bond lengths in graphene's holes (1.2% off on average; 4 are EXAFS fits of N-doped carbon powders) and on adatoms' sites and magnetism (5 of 6 right, but not Co's site). The search can miss a lower path or minimum. A second one, with other random starts and twice the effort, moved 5 of 58 random cases' barriers by over 0.1 eV: one down by 0.4 eV (53%), and four up by 8 to 14%. Another learned potential led DFT to a barrier over 0.1 eV lower in 2 of 27 (by 4 to 5%), and to such a deeper minimum in 1 of 28 (by 7% of its binding). Cells about twice as large moved 10 barriers by 0.05 eV on average (1.5% of their mean, but 45% of the smallest), and their binding energies by up to 7%, though the cases that depend most on the k-mesh weren't among them. In 4 cases VASP, on the same structures, differed by up to 0.02 eV in the barrier (at most 8%) and up to 0.13 eV in the binding energy (29% of that one)."], "members": [{"member": "Nb in place of one Mo", "r²SCAN+rVV10": 3.9, "HSE06+rVV10": 3.84, "rev-vdW-DF2": 4.11, "RPBE": 3.24}, {"member": "O in place of both S atoms of one column", "note": "In r²SCAN+rVV10 a minimum away from the opening lies 0.4 eV deeper.", "r²SCAN+rVV10": 2.49, "HSE06+rVV10": 2.16, "rev-vdW-DF2": 2.79, "RPBE": 1.81}, {"member": "O in place of one S of the upper face", "r²SCAN+rVV10": 2.87, "HSE06+rVV10": 2.49, "rev-vdW-DF2": 3.21, "RPBE": 2.29}, {"member": "Re in place of one Mo", "r²SCAN+rVV10": 3.57, "HSE06+rVV10": 3.06, "rev-vdW-DF2": 4.11, "RPBE": 3.15}, {"member": "a 21.8° tilt boundary of pentagons and heptagons, with Mo–Mo bonds", "r²SCAN+rVV10": 5.7, "HSE06+rVV10": 5.6, "rev-vdW-DF2": 6.03, "RPBE": 4.76}, {"member": "a 21.8° tilt boundary of pentagons and heptagons, with S–S bonds", "r²SCAN+rVV10": 6.82, "HSE06+rVV10": 6.89, "rev-vdW-DF2": 7.2, "RPBE": 5.72}, {"member": "no defect", "r²SCAN+rVV10": 2.85, "HSE06+rVV10": 2.49, "rev-vdW-DF2": 3.2, "RPBE": 2.26}, {"member": "one Mo vacancy", "r²SCAN+rVV10": 11.2, "HSE06+rVV10": 11.5, "rev-vdW-DF2": 11.38, "RPBE": 10.04}, {"member": "one S vacancy in the upper face", "r²SCAN+rVV10": 4.86, "HSE06+rVV10": 4.69, "rev-vdW-DF2": 4.99, "RPBE": 3.94}, {"member": "two S vacancies, one in each face and as close as they can be", "r²SCAN+rVV10": 4.72, "HSE06+rVV10": 4.55, "rev-vdW-DF2": 4.88, "RPBE": 3.85}, {"member": "two neighbouring S vacancies in the upper face", "r²SCAN+rVV10": 5.11, "HSE06+rVV10": 4.8, "rev-vdW-DF2": 5.33, "RPBE": 4.31}, {"member": "a vacancy of one Mo and three of its S neighbours (cut from the upper face)", "r²SCAN+rVV10": 7.3, "HSE06+rVV10": 6.81, "rev-vdW-DF2": 7.77, "RPBE": 6.72}, {"member": "two neighbouring empty S columns", "r²SCAN+rVV10": 5.06, "HSE06+rVV10": 4.89, "rev-vdW-DF2": 5.32, "RPBE": 4.22}, {"member": "three empty S columns about one ring", "r²SCAN+rVV10": 6.04, "HSE06+rVV10": 5.38, "rev-vdW-DF2": 6.73, "RPBE": 5.42}]}]}